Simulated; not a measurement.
{"film": "amorphous In–Mg oxide (In:Mg = 5:1)", "defect": "an oxygen vacancy", "series": "Oxygen vacancies in amorphous In–Mg oxide (In:Mg = 5:1), from site to site", "method": "Plane-wave PAW DFT in our DFT code, at the one k-point (¼, ¼, ¼) and at the film's own fixed lattice. r²SCAN found the structures, with the middle of a smooth cutoff at 330 eV in the searches and then at 540 eV. HSE06, DD-PBE0 and HISS are single points at those structures, at 510 eV. DD-PBE0 has 1/ε∞ = 0.254 of exact exchange, by the film's calculated ε∞, and HISS is a double range-separated hybrid. An even number of electrons was relaxed without spin, and then tested for a lower magnetic state in r²SCAN, but in the hybrids only at saddles with a narrow gap. \"HSE06, relaxed\" is no single point, but has each structure converged again in HSE06. At each charge DFT relaxed starting structures about the site, and for a full shell that stayed there a learned potential proposed more. The lowest form at the site was taken, which needn't be the lowest in the cell. Where hops were searched, it then settled, step by step, into any lower minimum that it reaches with its electrons kept, either over less than 0.2 eV or, if that minimum is no hop away, by a way no higher than its lowest hop. Values are for the settled form unless they say otherwise. A vacancy lies at that O site of the perfect film which is left over when all O are matched to those by the least movement, so it can move while trapped electrons stay on some of the same metals. An ionised one often settles at another site, and its main level then includes that move. Annealing, which wasn't done, would let an ionised one find lower sites and the glass close up further about it, and so raise its levels. Where no other start held two electrons, some moved metals or an O by 1 to 3 Å to make room for them, and how fast such a form arises is unknown. A formation energy has the Fermi level at the conduction edge, counts O from ½O₂ and H from ½H₂ at rest, and has Kumagai and Oba's correction for a charge's images. A level (q/q′) is the Fermi level at which those charges tie. Levels are counted from the same method's conduction edge in the perfect cell, with its atoms at rest, so a negative one is in the gap and a positive one in the band. That edge is at Γ, from a 2×2×2 mesh. Electrons that spread over more than a quarter of the atoms are the band's, and give no value. Atoms' shares and charges, lengths and harmonic wavenumbers are r²SCAN's. A free energy adds the ideal gas and three modes for each atom that comes or goes, and no other change in the film's vibrations or edges. To see whether the glass itself had relaxed, each full shell's form was undone, with any missing O put back in the best of up to 25 holes. A form one hop away wasn't, and may include such a gain. It's the end of one of the lowest few hops, and others may end lower. A metal counts as bonded to O and to H within 2.65 and 2.45 Å for In and 2.65 and 2.45 Å for Mg. A bond to O is broken or made if it passes that by 0.15 Å on both sides. Coordinates are in Å from the O, the vacant site, the H or the middle of two H.", "film's_making": "The film is modelled by 6 cubic and periodic cells of 145 atoms, with no surface and no hydrogen of their own. They're fully oxidised (In at +3, Mg at +2), so no cation dopes them, and they have no carriers. A learned potential cooled each from a melt, at 30 K/ps from 1,900 to 700 K, at no pressure. Its cations began mixed at random, and cells so small can't show whether they would separate. 2 more of this film's cells were dropped for beginning to crystallise. r²SCAN relaxed the cells to zero pressure, though a cube keeps a shear stress, mostly of 1 to 2 GPa, and aged them: it put a vacancy (neutral, and +2) or a proton at each O, or a hydride beside each metal atom, relaxed, undid that and relaxed again, and kept forms that were over 0.04 eV lower with no O–O or metal–metal bond. A wider search can still find lower ones. A sputtered or ALD film isn't made so, and its structure may differ.", "known_errors": "A random sample of defects was repeated, across some tens of amorphous oxides of In or Sn with various other cations. At the same structures, 34 r²SCAN levels differed in VASP by 0.03 eV, and 70 formation energies by 0.05 (root mean squares; 2 and 4% of the gap). From each method's conduction edge, 136 levels lay on average 0.53 eV higher in r²SCAN than in the RPA with G₀W₀'s edge, and 0.38 higher in HSE06 (20 and 14% of G₀W₀'s gap). DD-PBE0's and HISS's differed from the RPA's by 2 and 4% of it (root mean squares), though their gaps are 19 and 23% wider. None of those was a one-electron level, or that of a hydroxyl's own search. The following tests are of the same methods in amorphous In–Ga–Zn oxides, and not in this film. At 34 sites r²SCAN's search was repeated with twice the effort and another seed. Of their 60 forms, 49 kept their energy within 0.05 eV. Seven came out lower, by up to 0.4 eV (about 30% of r²SCAN's gap), and four higher, by up to 0.75. Forms in five compositions were relaxed again in cells eight times as large, in r²SCAN at the lower cutoff and with no new search. Some bare vacancies then gave their electrons to the band, and fell by 0.4 to 1.5 eV (30% of r²SCAN's gap or more), so the small cell can hold forms that a film wouldn't. They were all three neutral ones whose filled level lay within 0.3 eV of the conduction edge, three of 13 from there to 0.7, and seven of nine at +1 within 0.6, but none of 13 deeper forms. With electrons kept at the defect, 39 levels moved by 0.05 eV (root mean square; 4% of that gap), and 81 formation energies by 0.06, but 20 others, in which more than five atoms move over 0.5 Å, by 0.18 (15%). Where the ionised vacancy barely stays at its site, how far it settles depends on the search. ", "lab_check": "Nothing that this method gives for defects in this film has been checked against measurements. Against six measured amorphous oxides with Sn or Mg, HSE06's gaps were on average 31% too narrow, and HISS's and DD-PBE0's 12 and 15% off (root mean squares). What follows is of the same method in oxides of In, Ga and Zn alone. We found no measured thermodynamic level or formation energy of this defect in an amorphous film, so those and their trends with composition are unchecked. In crystalline ZnO, each method makes the vacancy deep, with no stable +1 charge, as is observed. Its filled level's depth there was 32% (1.0 eV) less than its absorption peak's energy in HSE06, which misses our bar of 0.8 eV, and 9 to 11% less in DD-PBE0 and HISS. With no bar set, 53 neutral vacancies' filled levels in amorphous InGaZnO₄ were compared with the mean optical depths of states in two sorts of transistor, which were put down to vacancies only by comparison with DFT. On average HSE06's were 17 and 31% too shallow, DD-PBE0's 36 and 13% too deep, and HISS's within 15%. HSE06's gap of amorphous InGaZnO₄ is 21% under measured ones, and DD-PBE0's and HISS's are 8 to 9% over.", "cell": {"atoms": "In50 Mg10 O85", "side_Å": 12.35, "film's_density_g/cm³": 6.47}, "site": "cell 6, site 86 (In3Mg), an O that was chosen at random, apart from its cell's others", "that_O_in_the_perfect_film": {"its_metals_(and_how_many_O_each_has)": "Mg at 1.97 Å (5 O), In at 2.09 Å (5 O), In at 2.18 Å (6 O), In at 2.26 Å (6 O)", "Bader_charge_e": -1.39, "electron's_potential_energy_over_the_mean_at_O_eV": 0.22, "atoms_within_3.5_Å_xyz": "O 0.00 0.00 0.00; Mg 0.75 0.46 -1.75; In 0.73 0.39 1.92; In -2.07 0.67 0.14; In -0.83 -1.96 -0.75; O -1.08 1.42 2.01; O 0.53 -1.61 -2.22; O -2.21 -1.47 0.87; O -2.23 -0.20 -1.83; O 2.72 0.39 -1.42; O 1.75 -1.38 2.36; O 1.00 2.65 -1.75; O 0.03 -3.26 0.76; O -1.95 2.51 -1.04; O 2.66 1.20 1.87"}, "cell's_gap_eV": {"r²SCAN": 1.17, "HSE06": 2.11, "DD-PBE0": 2.83, "HISS": 3.01, "HSE06, relaxed": 2.18}, "calculated_static_permittivity_in_the_correction": 14.6, "charges": [{"charge": "+2", "starting_structures": "28, of which 2 went to another place or bonding", "film's_change": {"furthest_move": "O by 1.07 Å", "move_over_0.5_Å": "5 O, 5 In and 1 Mg", "bonds_broken": "4 In–O and 2 Mg–O", "bonds_made": "5 In–O and 3 Mg–O"}, "atoms_within_3.5_Å_xyz": "Mg 0.54 0.44 -1.98; In -2.21 0.67 0.16; O -1.03 1.21 1.88; O -1.72 -0.03 -1.79; O -2.04 -1.47 0.70; O 0.65 -1.60 -2.07; In -0.84 -2.40 -0.95; In 0.93 1.03 2.37; O 2.59 0.39 -1.49; O 1.65 -1.04 2.31; O 0.80 2.56 -1.80; O 0.08 -3.29 0.84; O -2.10 2.59 -0.97", "formation_energy_eV": {"r²SCAN": 3.21, "HSE06": 3.34, "DD-PBE0": 3.99, "HISS": 4.59, "HSE06, relaxed": 3.34}, "of_which_the_images'_correction_in_r²SCAN_eV": 0.31, "a_lower_form_one_hop_away": {"hop": "the vacancy moves", "barrier_in_r²SCAN_eV": 0.37, "formation_energy_eV": {"r²SCAN": 1.67, "HSE06": 1.7, "DD-PBE0": 2.34, "HISS": 2.7, "HSE06, relaxed": 1.78}}}, {"charge": "+1", "starting_structures": "4, of which 4 gave electrons to the conduction band", "no_form": "r²SCAN found none here, and the hybrids weren't tried."}, {"charge": "0", "starting_structures": "35, of which 5 gave electrons to the conduction band", "trapped_electrons": {"of_the_highest_filled_level": "In with 3 O has 29% (and gains 1.03 e), Mg with 4 O has 6% (and gains 0.02 e)", "closest_of_those_metals": "In–Mg at 3.03 Å, against 3.68 in the perfect film"}, "film's_change": {"furthest_move": "In by 0.75 Å", "move_over_0.5_Å": "1 In", "bonds_broken": "2 In–O", "bonds_made": "1 Mg–O"}, "atoms_within_3.5_Å_xyz": "In 0.77 0.19 1.19; Mg 0.71 0.49 -1.82; In -2.19 0.67 0.18; In -0.96 -2.10 -0.89; O -1.01 1.31 1.89; O 0.53 -1.55 -2.14; O -2.05 -0.16 -1.79; O -2.16 -1.45 0.81; O 2.68 0.37 -1.37; O 1.68 -1.39 2.30; O 0.95 2.62 -1.73; O -0.02 -3.26 0.70; O -1.99 2.51 -1.00; O 2.61 1.16 1.85", "trapped_electrons'_Kohn–Sham_level_eV": {"r²SCAN": -0.4, "HSE06": -0.83, "DD-PBE0": -1.5, "HISS": -1.25, "HSE06, relaxed": -0.93}, "formation_energy_eV": {"r²SCAN": 3.8, "HSE06": 3.56, "DD-PBE0": 3.59, "HISS": 4.09, "HSE06, relaxed": 3.55}}], "level_(+2/0)_from_the_conduction_edge_eV": {"r²SCAN": 0.3, "HSE06": 0.11, "DD-PBE0": -0.2, "HISS": -0.25, "HSE06, relaxed": 0.1}, "that_level_with_the_lower_forms_one_hop_away_eV": {"r²SCAN": 1.06, "HSE06": 0.93, "DD-PBE0": 0.62, "HISS": 0.69, "HSE06, relaxed": 0.88}, "stable_charge_at_the_conduction_edge,_before_any_hop": {"r²SCAN": "+2", "HSE06": "+2", "DD-PBE0": "0", "HISS": "0", "HSE06, relaxed": "+2"}, "those_methods_agree_on_it": false, "repeats": [{"method": "Exact exchange with RPA correlation in our DFT code, on r²SCAN's orbitals, with a screening cutoff of 200 eV and at the same k-point and structures. The program warns of so coarse a mesh, but in one InGaZnO₄ cell a 2×2×2 one moved a level and two barriers by under 0.01 eV (about 1% of a barrier). The gap and the edge are G₀W₀'s, on r²SCAN, with a 2×2×2 mesh and a screening cutoff of 100 eV, and the images' correction is r²SCAN's.", "cell's_gap_eV": 2.42, "level_(+2/0)_from_the_conduction_edge_eV": -0.2}], "notes": ["At charge +2, the film doesn't go back once the defect is undone, but in r²SCAN stays 0.20 eV over where it began.", "In DD-PBE0 and HISS, the other charge is the stable one after that hop."], "note_on_the_runs": "A run of rough relaxations has up to four, with the time of all and the steps of the longest.", "run_times": ["rough r²SCAN relaxations of a search, in our DFT code, 30 runs (144 to 145 atoms): 62 to 1,940 s each on 4 vCPUs (AMD EPYC, Intel Xeon).", "relaxations with a learned potential, and not DFT, 2 runs (144 atoms): 6 to 8 s each on one shared H100.", "r²SCAN relaxation and single point, in our DFT code, 4 runs (144 to 145 atoms): 128 to 436 s each on 8 vCPUs (AMD EPYC, Intel Xeon).", "single points in HSE06, DD-PBE0, HISS, with the search for lower states, in our DFT code, 3 runs (144 to 145 atoms): 38 to 65 s each on one H100.", "HSE06 relaxation and single point, in our DFT code, 3 runs (144 to 145 atoms): 20 to 34 s each on one H100.", "the molecule O₂ in each method, in our DFT code (2 atoms): 59 s on one H200.", "r²SCAN force constants by finite differences, in our DFT code (145 atoms): 309 s on 8 vCPUs (Intel Xeon).", "single point with r²SCAN, then GW, in our DFT code (145 atoms): 31 s on one H100.", "single point with r²SCAN, then the RPA, in our DFT code, 2 runs (144 atoms): 69 to 78 s each on one H100.", "single points in r²SCAN, HSE06, DD-PBE0, HISS, with the search for lower states, in our DFT code (145 atoms): 100 s on one H100.", "single points in HSE06, with the search for lower states, in our DFT code (145 atoms): 41 s on one H100."]}